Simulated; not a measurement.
{"formula": "PuGa2", "space_group": "P6/mmm", "property": "magnetic ground state among collinear orders", "method": {"name": "r²SCAN", "program": "dft", "known_error": "On compounds of Ce, Yb and the actinides in our tests, it told rightly whether a magnet has a net moment or is an antiferromagnet in 29 of 41, and gave moments to 30 of 43 that have no magnetic order."}, "notes": ["The moments are spins alone, and a site's is that within a sphere whose radius is about 0.4 of its atom's shortest bond.", "The values with spin–orbit coupling rest on a further run, with no atom moved and the spins started along c. All the others leave it out.", "The polarisation is averaged over about 0.1 eV.", "A partly filled 5f shell has several states in r²SCAN, and a calculation can end in one that is up to 0.1 eV per atom above the lowest, with another gap and another ranking of the magnetic orders. In our tests, r²SCAN's volumes for metals with moments on plutonium ran from 6% too small to 10% too large.", "The moments on plutonium are the spins alone, without the orbital moment, which opposes the spin and is usually as large or larger. The real moments on plutonium, and their order, may be quite different, and in many such metals they vanish. With five 5f electrons plutonium's real moment is about 1 μB at most, and with six it is zero, so a larger spin here doesn't mean a larger real moment.", "DFT can miss strong correlation in the 5f bands of plutonium, so the real states at the Fermi level may be quite different.", "r²SCAN can give a metal moments that are too large, or that the real one lacks, and can choose the wrong order."], "caution": "Some of these results are doubtful; see the notes after them.", "values": {"magnetic_order": "ferromagnetic", "kind_of_order_is_decided_in_this_method": false, "net_moment_μB_per_formula_unit": 5.78, "magnetisation_T": 1.11, "site_moments_μB": {"Pu": 5.16}, "spin_polarisation_at_fermi_level_percent": 33, "with_spin_orbit": {"sizes_of_spin_moments_μB": {"Pu": 4.87}, "net_spin_moment_μB_per_formula_unit": 5.4}, "without_it_on_the_same_k_points": {"sizes_of_spin_moments_μB": {"Pu": 5.15}, "net_spin_moment_μB_per_formula_unit": 5.75}, "list_of_orders": [{"order": "parallel spins", "energy_meV_per_magnetic_atom": 0}, {"order": "spins opposed in none of the Pu–Pu pairs at 3.43 Å and 2/3 at 4.53 Å", "energy_meV_per_magnetic_atom": 1.7}, {"order": "spins opposed in half of the Pu–Pu pairs at 3.43 Å and 2/3 at 4.53 Å", "energy_meV_per_magnetic_atom": 67}, {"order": "spins opposed in all of the Pu–Pu pairs at 3.43 Å and 2/3 at 4.53 Å", "energy_meV_per_magnetic_atom": 81}]}, "structure": {"cell": {"a": 4.521, "c": 3.441}, "sites": [["Pu", "1a", 0, 0, 0], ["Ga", "2d", "1/3", "2/3", 0.5]], "relaxed_in": "r²SCAN", "starting_structure": "a calculated one from the Materials Project"}, "ground_state": {"method": "r²SCAN", "program": "dft", "energy_above_hull_meV_per_atom": 0}, "notes_on_the_results": {"notes": ["By their coarse meshes of k-points, the list's energies can be several meV off.", "The magnetic order is undecided, since the lowest states are too close to rank with confidence. One of them has opposed spins and no net moment, and the values are for another.", "This is the lowest state found from six collinear starts. The list's distances and energies, per Pu, are from rougher runs with fewer k-points, on the structure relaxed from parallel spins. With the two compared states relaxed and with the full k-points, the best other state lies 1.6 meV per Pu higher. The list leaves out further states, from +107 up.", "Spin–orbit coupling takes the ground state's density of states at the Fermi level from 0.75 to 0.94 per eV per atom. So large a change may come from a sharp peak, and is then unreliable."]}}